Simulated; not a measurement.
{"formula": "NiCu", "space_group": "P4/mmm", "property": "lattice thermal conductivity", "of": {"temperature_K": 300}, "method": {"name": "the phonons' Boltzmann equation with three-phonon, four-phonon and isotope scattering but none by electrons or spins, and wave-like tunnelling between branches, on forces from r²SCAN", "program": "The DFT code, phono3py 4.13 and FourPhonon 1.3, with our own scripts for the force constants", "known_error": "In our test on six metals, against the lattice's part in published calculations that have the electrons' scattering, three came within 15% and three were about 2 to 4 times too high, and four carbides and nitrides that we checked for their high values were 4 to 9 times too high."}, "notes": ["The conductivity is the ordered model's. Scattering by disorder is left out, so the disordered alloy's may be several times lower, above all where it mixes unlike masses.", "The conductivity is a mean over directions, for the perfect lattice as it is at 0 K, whether or not that survives to this temperature.", "The force constants were fitted to the forces in 82 randomly displaced supercells, without the long-range forces of Born charges, which need a gap.", "The forces are those of the ferromagnetic state that was calculated, at 0 K. Heat that the spins carry is left out, and so is their scattering of phonons. That scattering would lower the lattice's part, above all where the spins are disordered.", "In r²SCAN the crystal has no gap, or one of under 0.1 eV. Heat that electrons carry, which is most of a good metal's, is left out, and so is their scattering of phonons. In our test, InAs, InSb and black phosphorus, whose calculated gaps are under 0.1 eV, came within 13% of their measured conductivities. Cu, TiC and θ-TaN came within 15% of the lattice's part in published calculations that have that scattering, but W was 4 times as high. Al was about 2 to 3.5 times as high as published even without it. TiN, HfN, TaC and NbC, which were checked for their high values, were 4 to 9 times as high as published lattice parts.", "The strongest bonds set the cubic forces' share, which says little of a loosely held atom.", "The carriers' medians are weighted by the heat that each mode carries, and that of the free path needn't be the product of the other two. These medians follow whichever modes still carry the heat, so more scattering can raise them.", "Branches are counted from the lowest at each wavevector.", "The phonons' mesh has 10,625 wavevectors, and a listed mode's share of the heat is that of all its equivalent wavevectors together. The modes nearest Γ also stand for the longer waves that the mesh misses, so their shares, and those of the lowest frequencies, depend on the mesh.", "Tunnelling between branches is in the conductivity, and is left out of the shares of the heat and of the medians. Tunnelling isn't calculated again for any figure in grains, with one isotope or without four-phonon scattering.", "The grains' walls are taken to scatter every phonon.", "The heat capacity and the diffusivity too are the vibrations' alone.", "The supercells' electrons are smeared by 0.2 eV, which weakens any anomaly that comes from the Fermi surface.", "Wavevectors q are in the reciprocal axes of the conventional cell."], "caution": "The crystal's structure or ground state is in some doubt; see the notes after the results.", "values": {"conductivity_W_per_m_K": 22, "conductivity_by_axis_W_per_m_K": {"a": 22, "b": 22, "c": 24}, "isotopically_pure_conductivity_W_per_m_K": 24, "conductivity_in_100_nm_grains_W_per_m_K": 19, "lattice_thermal_diffusivity_mm2_per_s": 6.3, "isochoric_heat_capacity_MJ_per_m3_K": 3.52, "heat_carriers": {"median_free_path_nm": 12, "median_speed_km_per_s": 2.7, "median_lifetime_ps": 3.8, "percent_of_heat_capacity_that_carries_half_the_heat": 14}, "frequency_below_which_heat_is_carried_cm-1": {"50%": 153, "90%": 215}, "percent_of_heat_by_frequency_cm-1": {"0 to 25": 2, "25 to 50": 9, "50 to 75": 7, "75 to 100": 7, "100 to 125": 9, "125 to 150": 14, "150 to 175": 19, "175 to 200": 16, "200 to 225": 10, "225 to 250": 4, "over 250": 2}, "percent_of_heat_by_branch": {"1": 20, "2": 20, "3": 32, "4": 18, "5": 8, "6": 1}, "modes_that_carry_the_most_heat": [{"branch": 3, "at": "q = (1/25, 1/25, 0)", "equivalent_wavevectors": 4, "frequency_cm-1": 39, "speed_km_per_s": 5.0, "lifetime_ps": 82, "percent_of_heat": 1.3}, {"branch": 3, "at": "q = (1/25, 0, 0)", "equivalent_wavevectors": 4, "frequency_cm-1": 31, "speed_km_per_s": 5.7, "lifetime_ps": 56, "percent_of_heat": 1.3}, {"branch": 3, "at": "q = (0, 0, 1/17)", "equivalent_wavevectors": 2, "frequency_cm-1": 28, "speed_km_per_s": 5.0, "lifetime_ps": 110, "percent_of_heat": 1.0}, {"branch": 3, "at": "q = (1/25, 0, 1/17)", "equivalent_wavevectors": 8, "frequency_cm-1": 46, "speed_km_per_s": 5.9, "lifetime_ps": 22, "percent_of_heat": 1.0}, {"branch": 3, "at": "q = (1/25, 1/25, 1/17)", "equivalent_wavevectors": 8, "frequency_cm-1": 54, "speed_km_per_s": 5.7, "lifetime_ps": 18, "percent_of_heat": 0.7}, {"branch": 2, "at": "q = (1/25, 0, 0)", "equivalent_wavevectors": 4, "frequency_cm-1": 19, "speed_km_per_s": 3.5, "lifetime_ps": 60, "percent_of_heat": 0.5}, {"branch": 3, "at": "q = (2/25, 1/25, 0)", "equivalent_wavevectors": 8, "frequency_cm-1": 64, "speed_km_per_s": 5.3, "lifetime_ps": 18, "percent_of_heat": 0.5}, {"branch": 3, "at": "q = (2/25, 1/25, 1/17)", "equivalent_wavevectors": 16, "frequency_cm-1": 75, "speed_km_per_s": 5.6, "lifetime_ps": 7.7, "percent_of_heat": 0.4}], "heat_capacity_weighted_anharmonic_linewidth_percent_of_frequency": 1.1, "cubic_forces_at_classical_thermal_displacements_percent_of_harmonic": 17, "four_phonon_percent_of_heat_carrying_phonons_scattering": 13, "tunnelling_percent_of_conductivity": 1}, "structure": {"cell": {"a": 2.484, "c": 3.531}, "sites": [["Ni", "1a", 0, 0, 0], ["Cu", "1d", 0.5, 0.5, 0.5]], "relaxed_in": "r²SCAN", "starting_structure": "an ordered model of a disordered alloy, made by putting other elements into a structure from the Materials Project or the Crystallography Open Database and relaxing it with the learned potential PET-OMat"}, "ground_state": {"method": "r²SCAN", "program": "dft", "energy_above_hull_meV_per_atom": 80, "magnetic_order": "ferromagnetic"}, "notes_on_the_results": {"notes": ["The conductivity would be 23% higher without four-phonon scattering, and 18% lower in the relaxation-time approximation.", "Our own correction for the longest sound waves, which phono3py's mesh samples poorly, gives 3% of the conductivity.", "A separate calculation of its harmonic spectrum, by frozen waves, found no imaginary mode at its own wavevectors.", "The remaining notes are on the crystal's structure and ground state.", "Another structure of this formula, one from the Materials Project in space group R-3m, lies 41 meV per atom below the crystal.", "DFT often gives a metal weak moments that the real one lacks, so this one's may not be real."]}, "run_times": {"this_property": ["Drawing of randomly displaced supercells: 1 s on 4 vCPUs (Intel Xeon).", "r²SCAN single point, 86 runs (spin-polarised): from 27 s (18 atoms, 80 k-points) to 2.8 min (30 atoms, 168 k-points) on 16 vCPUs (AMD EPYC), summing to 80 min.", "phono3py and FourPhonon, phonon Boltzmann transport with three-phonon scattering and randomly sampled four-phonon processes, after a fit of force constants to given forces (2 atoms, 10,625 three-phonon q-points): 4.5 min on 16 vCPUs (Intel Xeon).", "Together these used 23 vCPU-hours."]}}